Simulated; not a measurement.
{"formula": "SrMgPdSn2", "space_group": "I-4m2", "property": "Mössbauer parameters", "of": {"nucleus": "119Sn"}, "method": {"name": "r²SCAN", "program": "dft", "known_error": "In our tests its isomer shifts missed 27 measured ones by 0.12 mm/s on average, and its splittings were typically a quarter off, and too large for tin(II)."}, "notes": ["The parameters are for atoms at rest. Velocities are for the γ ray of 23.87 keV. The splitting has the sign of eQVzz, for the excited level's tabulated quadrupole moment Q of −132 mb (Stone, IAEA, INDC(NDS)-0833, 2021).", "The isomer shift is against CaSnO₃ or SnO₂, from the density at the nucleus by a straight line that is fitted to the measured shifts of 27 sites. How well it ranks similar crystals hasn't been tested.", "Spin–orbit coupling is left out, which can move the gradients at and beside Sn. In our tests it moved some heavy elements' by next to nothing, and Bi's in Bi₂Se₃ by over half."], "structure": {"cell": {"a": 4.549, "c": 12.096}, "sites": [["Sr", "2a", 0, 0, 0], ["Mg", "2c", 0, 0.5, 0.25], ["Pd", "2d", 0, 0.5, 0.75], ["Sn", "4e", 0, 0, 0.382]], "relaxed_in": "r²SCAN", "starting_structure": "a calculated one from the Alexandria database"}, "values": {"sites": {"Sn": {"isomer_shift_mm_per_s": 1.87, "quadrupole_splitting_mm_per_s": 0.94, "Vzz_1e21_V_per_m2": -10.9, "asymmetry": 0.49, "Vzz_axis": "at right angles to c"}}}, "ground_state": {"method": "r²SCAN", "program": "dft", "energy_above_hull_meV_per_atom": 58, "magnetic_order": "none"}, "notes_on_the_results": {"notes": ["By Löwdin's projections, Sn's valence shell holds 1.43 s and 3.26 p electrons, of which the p orbital along the axis of Vzz holds 1.25 electrons, and the two across it 1.00 each on average. These counts move charge from anions to cations, so they compare only between sites with like neighbours, and to about 0.03 electron. In our tests such counts followed large changes of a gradient, but not always those of about 10%. In a few test crystals an s electron was worth about +3.6 mm/s of shift, and a p electron −0.4."]}, "run_times": {"this_property": ["r²SCAN single point with electric field gradients, 2 runs (5 atoms): 25 s (1,600 k-points) and 54 s (3,200 k-points) on 4 vCPUs (Intel Xeon).", "r²SCAN single point (5 atoms, 800 k-points): 18 s on 4 vCPUs (Intel Xeon).", "Together these used 6.5 vCPU-minutes."]}}